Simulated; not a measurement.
{"film": "amorphous In–Sn oxide (In:Sn = 9:1)", "defect": "one added H", "series": "Added H atoms in amorphous In–Sn oxide (In:Sn = 9:1), from site to site", "method": "Plane-wave PAW DFT in our DFT code, at the one k-point (¼, ¼, ¼) and at the film's own fixed lattice. r²SCAN found the structures, with the middle of a smooth cutoff at 330 eV in the searches and then at 540 eV. HSE06, DD-PBE0 and HISS are single points at those structures, at 510 eV. DD-PBE0 has 1/ε∞ = 0.242 of exact exchange, by the film's calculated ε∞, and HISS is a double range-separated hybrid. An even number of electrons was relaxed without spin, and then tested for a lower magnetic state in r²SCAN, but in the hybrids only at saddles with a narrow gap. \"HSE06, relaxed\" is no single point, but has each structure converged again in HSE06. At each charge DFT relaxed starting structures about the site, and for a full shell that stayed there a learned potential proposed more. The lowest form at the site was taken, which needn't be the lowest in the cell. Where hops were searched, it then settled, step by step, into any lower minimum that it reaches with its electrons kept, either over less than 0.2 eV or, if that minimum is no hop away, by a way no higher than its lowest hop. Values are for the settled form unless they say otherwise. H was searched throughout one sphere, of radius 3.5 Å about an O, so its forms lie at different places. At +1 it's a hydroxyl. At −1 it was searched as H⁻ on metal, and separately as a hydroxyl beside two electrons that metals trap within 4.2 Å of the H, and a level takes the lower of those in each method unless it says otherwise. That second search mostly began by drawing two metals together as the O between them made way, or by making room for a lone pair on any Sn, Sb or Ge. It had no learned potential, hops or settling, so how fast its form arises is unknown, and charge 0 wasn't started from it. A hop moves an O or H by over 1.5 Å to another site, or changes what an H is bonded to. It keeps any trapped electrons at every minimum and saddle on its way, and in r²SCAN has a barrier back of at least 0.15 eV. Its barrier is r²SCAN's highest saddle over the start, with no zero-point energy or correction for images. Where it has several, those within 0.1 eV of that one were tested too, and some lower ones, as where its prefactor is large. Its rate adds the waiting time over any of them that lengthens the wait by a quarter or more in some method. An untested one may still be the slowest. A rate is along that one way, and counts no time in any minimum but the start. A hop's end may fall further. A single hop may be undone, so these aren't the activation energies of diffusion. Climbing-image nudged elastic bands (NEBs) ran towards the likeliest neighbouring minima. A saddle was sought at each hump, and any that converged was relaxed down both sides, until saddles, or NEBs with no hump, joined the two ends, or a few rounds had run. The lowest hops found are given, with each sort of end in turn. Rates are from harmonic transition-state theory with quantum modes and no thermal expansion, times Skodje and Truhlar's tunnelling factor for a parabolic barrier. A prefactor is one saddle's rate divided by exp(−barrier/kT), so it includes the zero-point energy, which the barrier leaves out. Every method's rate has r²SCAN's prefactor, in which any other mode within 15 cm⁻¹ of zero counts as 15. The modes are the whole cell's, at the lower cutoff. Structures and charges are r²SCAN's. A metal counts as bonded to O and to H within 2.65 and 2.45 Å for In and 2.6 and 2.35 Å for Sn. A bond to O is broken or made if it passes that by 0.15 Å on both sides. Coordinates are in Å from the O, the vacant site, the H or the middle of two H.", "film's_making": "The film is modelled by 6 cubic and periodic cells of 153 atoms, with no surface and no hydrogen of their own. They're fully oxidised (In at +3, Sn at +4), so no cation dopes them, and they have no carriers. A learned potential cooled each from a melt, at 30 K/ps from 1,900 to 700 K, at no pressure. Its cations began mixed at random, and cells so small can't show whether they would separate. 6 more of this film's cells were dropped for beginning to crystallise. r²SCAN relaxed the cells to zero pressure, though a cube keeps a shear stress, mostly of 1 to 2 GPa, and aged them: it put a vacancy (neutral, and +2) or a proton at each O, or a hydride beside each metal atom, relaxed, undid that and relaxed again, and kept forms that were over 0.04 eV lower with no O–O or metal–metal bond. A wider search can still find lower ones. A sputtered or ALD film isn't made so, and its structure may differ.", "known_errors": "A random sample of defects was repeated, across some tens of amorphous oxides of In or Sn with various other cations. At the same structures, 55 r²SCAN barriers differed in VASP by 0.04 eV (root mean square; 5% of their mean). Against the RPA at the same structures, 227 barriers differed by 14% of their mean in r²SCAN, 8% in HSE06, 7% in DD-PBE0 and 18% in HISS (root mean squares). On average r²SCAN's were 7% lower, and HISS's 7% higher. The following tests are of the same methods in amorphous In–Ga–Zn oxides, and not in this film. At 34 sites r²SCAN's search was repeated with twice the effort and another seed. Of their 50 lowest barriers, 37 stayed within 0.05 eV. The rest moved by a median of 24%, and three several-fold, mostly as the defect began in another form. At the full cutoff and with opposite finite differences, 12 hops' r²SCAN prefactors moved by 0.08 of a decade (root mean square; 20%), but the harmonic approximation itself wasn't tested. Converged again in cells eight times as large, in r²SCAN at the lower cutoff, 61 barriers moved by 0.10 eV (root mean square; 12% of their mean), and most where the defect rearranges the film widely. Nine more had saddles whose filled level lay over r²SCAN's conduction edge or within 0.3 eV of it, and at least four of those ionised. Even with their electrons kept at the defect, the nine fell by 25% on average (17% in HSE06 at those structures), and two by over 75%. ", "lab_check": "Nothing that this method gives for defects in this film has been checked against measurements. Against six measured amorphous oxides with Sn or Mg, HSE06's gaps were on average 31% too narrow, and HISS's and DD-PBE0's 12 and 15% off (root mean squares). What follows is of the same method in oxides of In, Ga and Zn alone. We found no measurement of single hops in a film, or of H⁻'s, so only H⁺'s long-range diffusion was tested. For H⁺ in crystalline In₂O₃, HSE06's diffusivity at 450 °C was 6 times the measured one, within our bar of 30 times, but its activation energy was 44% (0.21 eV) too high, which misses our bar of 25%. In amorphous InGaZnO₄, HSE06's diffusivity (a geometric mean of eight cells) was off from four measured ones by a factor of 12 (from the logarithms' root mean square), within the bar of 30, being about 12 times too low at 100 °C and 19 times too high at 400. Its activation energy was 54% (0.44 eV) over the slope through those four, which misses the bar of 25%, and the other methods' were 46 to 68% over. The search was widened after the first comparison, in which HSE06 had a factor of 14 and 61%. The four are from one study, by way of a later paper's figure, of films rich in H whose ratio we took to be 1:1:1, and don't lie on one line: deuterium's slope up to 200 °C is 0.89 eV, and H's from 300 °C is 1.29. In crystalline ZnO, where we set no bar as measured slopes disagree, HSE06's diffusivity at 300 °C was about 85 times two measured ones, which traps may lower. Models of films' anneals and transistors' drift that were built on like calculations have missed their tests against measurements.", "cell": {"atoms": "In54 Sn6 O93", "side_Å": 12.64, "film's_density_g/cm³": 6.94}, "site": "cell 6, site 152, an O that was chosen at random, apart from its cell's others", "charges": [{"charge": "+1", "start": {"hydrogen_is": "a hydroxyl", "hydrogen": [{"nearest_O_Å": 0.997, "next_O_Å": 1.63, "between_those_O_Å": 2.62, "nearest_O's_metals": "Sn at 2.05 Å (6 O), In at 2.17 Å (6 O)", "Bader_charge_e": 0.63}]}, "search": "35 relaxations at neighbouring places, 26 NEBs and 28 saddles", "hops": [{"hop": "the proton moves to another O", "saddles_on_the_way": 2, "H_moves_Å": [1.58], "film's_change": {"furthest_move": "In by 0.91 Å", "move_over_0.5_Å": "1 In and 1 O", "bonds_broken": "1 In–O", "bonds_made": "1 In–O"}, "saddle": {"its_unstable_mode_moves_most": "H", "hydrogen": [{"nearest_O_Å": 1.221, "next_O_Å": 1.24, "between_those_O_Å": 2.39, "nearest_O's_metals": "Sn at 2.04 Å (6 O), In at 2.22 Å (6 O), In at 2.30 Å (6 O)", "Bader_charge_e": 0.6}], "atoms_within_3.5_Å_of_the_moving_H_xyz": "H 0.00 0.00 0.00; O -0.06 0.10 1.22; O 0.56 -0.28 -1.06; In 1.79 -1.15 0.65; O -0.03 -2.53 0.20; Sn 0.97 1.85 1.47; O 0.17 2.55 -0.29; In -0.61 -1.82 -1.79; O 2.48 0.93 0.35; In 1.49 1.54 -1.65; In -1.64 0.53 2.72; O -2.84 1.50 1.25", "imaginary_wavenumber_cm⁻¹": 991}, "end": {"hydrogen_is": "a hydroxyl", "hydrogen": [{"nearest_O_Å": 0.995, "next_O_Å": 1.74, "between_those_O_Å": 2.6, "nearest_O's_metals": "In at 2.10 Å (5 O), In at 2.16 Å (6 O), In at 2.40 Å (6 O)", "Bader_charge_e": 0.6}]}, "end_over_the_start_eV": {"r²SCAN": 0.2, "HSE06": 0.1, "DD-PBE0": 0.11, "HISS": 0.01, "HSE06, relaxed": 0.11}, "barrier_eV": {"r²SCAN": 0.38, "HSE06": 0.33, "DD-PBE0": 0.34, "HISS": 0.31, "HSE06, relaxed": 0.33}, "barrier's_range_across_methods": {"eV": 0.07, "percent_of_their_mean": 20}, "repeats": [{"method": "Exact exchange with RPA correlation in our DFT code, on r²SCAN's orbitals, with a screening cutoff of 200 eV and at the same k-point and structures. The program warns of so coarse a mesh, but in one InGaZnO₄ cell a 2×2×2 one moved a level and two barriers by under 0.01 eV (about 1% of a barrier).", "barrier_eV": 0.38}], "zero-point_change_eV": -0.07, "rates": {"100 °C": {"prefactor_THz": 31.0, "log10_of_the_rate_per_second": {"r²SCAN": 8.4, "HSE06": 9.1, "DD-PBE0": 8.9, "HISS": 9.3, "HSE06, relaxed": 9.0}, "range_in_decades": 0.9, "H's_rate_over_D's": 3.6}, "250 °C": {"prefactor_THz": 12.0, "log10_of_the_rate_per_second": {"r²SCAN": 9.4, "HSE06": 9.9, "DD-PBE0": 9.8, "HISS": 10.1, "HSE06, relaxed": 9.9}, "range_in_decades": 0.6, "H's_rate_over_D's": 2.5}, "400 °C": {"prefactor_THz": 7.7, "log10_of_the_rate_per_second": {"r²SCAN": 10.0, "HSE06": 10.4, "DD-PBE0": 10.4, "HISS": 10.5, "HSE06, relaxed": 10.4}, "range_in_decades": 0.5, "H's_rate_over_D's": 2.1}}}, {"hop": "the proton moves to another O", "saddles_on_the_way": 2, "H_moves_Å": [2.7], "film's_change": {"furthest_move": "In by 0.86 Å", "move_over_0.5_Å": "1 In and 1 O", "bonds_broken": "4 In–O", "bonds_made": "2 In–O"}, "saddle": {"its_unstable_mode_moves_most": "H", "hydrogen": [{"nearest_O_Å": 1.201, "next_O_Å": 1.25, "between_those_O_Å": 2.42, "nearest_O's_metals": "In at 2.15 Å (5 O), In at 2.25 Å (6 O), In at 2.39 Å (6 O)", "Bader_charge_e": 0.6}], "atoms_within_3.5_Å_of_the_moving_H_xyz": "H 0.00 0.00 0.00; O -0.22 -0.16 1.17; O 0.01 0.50 -1.15; In -1.83 1.20 0.05; In 2.02 -0.14 1.45; O 1.80 1.78 0.60; Sn 0.91 2.35 -1.21; In 1.72 -0.60 -2.16; O -2.66 -0.66 -0.69; O 2.86 -0.74 -0.37; O -0.52 2.98 0.11; In -1.55 -1.52 2.17; In -1.60 -2.45 -1.33; O -0.03 -1.94 -2.58; O 1.32 -3.03 0.05; In 0.12 2.47 2.32; O -1.56 -3.02 0.70", "imaginary_wavenumber_cm⁻¹": 932}, "end": {"hydrogen_is": "a hydroxyl", "hydrogen": [{"nearest_O_Å": 0.99, "next_O_Å": 1.95, "between_those_O_Å": 2.88, "nearest_O's_metals": "In at 2.15 Å (5 O), In at 2.25 Å (6 O), In at 2.50 Å (6 O)", "Bader_charge_e": 0.6}]}, "end_over_the_start_eV": {"r²SCAN": 0.15, "HSE06": 0.09, "DD-PBE0": 0.1, "HISS": 0.02, "HSE06, relaxed": 0.07}, "barrier_eV": {"r²SCAN": 0.41, "HSE06": 0.35, "DD-PBE0": 0.36, "HISS": 0.32, "HSE06, relaxed": 0.34}, "barrier's_range_across_methods": {"eV": 0.09, "percent_of_their_mean": 25}, "zero-point_change_eV": -0.08, "other_saddles_that_slow_it": [{"over_r²SCAN's_highest_eV": {"r²SCAN": -0.18, "HSE06": -0.1, "DD-PBE0": -0.11, "HISS": -0.04}, "imaginary_wavenumber_cm⁻¹": 65, "zero-point_change_eV": 0.0, "prefactor_THz": {"100 °C": 3.0, "250 °C": 3.6, "400 °C": 4.1}}], "rates": {"100 °C": {"prefactor_THz": 74.0, "log10_of_the_rate_per_second": {"r²SCAN": 8.3, "HSE06": 8.8, "DD-PBE0": 8.7, "HISS": 8.6, "HSE06, relaxed": 8.9}, "range_in_decades": 0.6, "H's_rate_over_D's": 3.6}, "250 °C": {"prefactor_THz": 28.0, "log10_of_the_rate_per_second": {"r²SCAN": 9.4, "HSE06": 9.8, "DD-PBE0": 9.7, "HISS": 9.7, "HSE06, relaxed": 9.9}, "range_in_decades": 0.4, "H's_rate_over_D's": 2.4}, "400 °C": {"prefactor_THz": 18.0, "log10_of_the_rate_per_second": {"r²SCAN": 10.1, "HSE06": 10.4, "DD-PBE0": 10.3, "HISS": 10.3, "HSE06, relaxed": 10.4}, "range_in_decades": 0.3, "H's_rate_over_D's": 1.9}}, "notes": ["Its rates, and H's over D's (in r²SCAN), count the other saddle given too, while the barrier and the prefactor beside them are those of r²SCAN's highest alone. A height over it is from single points at both saddles, as the search left them, with spin tested only at a narrow gap. Relaxed HSE06 takes HSE06's."]}, {"hop": "the proton moves to another O", "saddles_on_the_way": 2, "H_moves_Å": [1.86], "film's_change": {"furthest_move": "O by 1.73 Å", "move_over_0.5_Å": "2 O and 2 In", "bonds_broken": "5 In–O", "bonds_made": "4 In–O"}, "saddle": {"its_unstable_mode_moves_most": "O", "hydrogen": [{"nearest_O_Å": 0.992, "next_O_Å": 1.98, "between_those_O_Å": 2.96, "nearest_O's_metals": "Sn at 2.09 Å (6 O), In at 2.28 Å (6 O), In at 2.37 Å (6 O)", "Bader_charge_e": 0.6}], "moving_O's_metals": "In at 2.11 Å (6 O), In at 2.11 Å (6 O)", "atoms_within_3.5_Å_of_the_moving_O_xyz": "O 0.00 0.00 0.00; H 1.41 -0.27 1.37; In -1.31 -1.10 1.24; In -0.26 2.02 0.57; O -0.66 -2.43 -0.40; O -0.61 1.02 2.42; In -1.15 -1.16 -2.24; In 1.54 -2.23 -0.79; O 0.91 -1.11 -2.47; O 1.96 -0.41 2.18; O -1.40 1.06 -2.39; O 2.31 1.97 0.70; O -2.98 0.15 1.29; O 0.39 3.02 -1.17; In -3.11 0.93 -0.67; In 0.63 1.71 -2.84", "imaginary_wavenumber_cm⁻¹": 86}, "end": {"hydrogen_is": "a hydroxyl", "hydrogen": [{"nearest_O_Å": 0.998, "next_O_Å": 1.69, "between_those_O_Å": 2.68, "nearest_O's_metals": "In at 2.24 Å (6 O), In at 2.32 Å (6 O), In at 2.50 Å (6 O)", "Bader_charge_e": 0.61}]}, "end_over_the_start_eV": {"r²SCAN": 0.08, "HSE06": 0.04, "DD-PBE0": 0.04, "HISS": 0.0, "HSE06, relaxed": 0.04}, "barrier_eV": {"r²SCAN": 0.51, "HSE06": 0.5, "DD-PBE0": 0.5, "HISS": 0.51, "HSE06, relaxed": 0.51}, "barrier's_range_across_methods": {"eV": 0.01, "percent_of_their_mean": 2}, "zero-point_change_eV": 0.01, "rates": {"100 °C": {"prefactor_THz": 1.7, "log10_of_the_rate_per_second": {"r²SCAN": 5.3, "HSE06": 5.5, "DD-PBE0": 5.4, "HISS": 5.3, "HSE06, relaxed": 5.3}, "range_in_decades": 0.1, "H's_rate_over_D's": 0.8}, "250 °C": {"prefactor_THz": 2.0, "log10_of_the_rate_per_second": {"r²SCAN": 7.4, "HSE06": 7.5, "DD-PBE0": 7.5, "HISS": 7.4, "HSE06, relaxed": 7.4}, "range_in_decades": 0.1, "H's_rate_over_D's": 0.9}, "400 °C": {"prefactor_THz": 2.2, "log10_of_the_rate_per_second": {"r²SCAN": 8.5, "HSE06": 8.6, "DD-PBE0": 8.6, "HISS": 8.5, "HSE06, relaxed": 8.5}, "range_in_decades": 0.1, "H's_rate_over_D's": 0.9}}}], "notes": ["It also shifts to and from a neighbouring place, over less than 0.2 eV and with too low a barrier back to count as a hop."]}, {"charge": "−1", "start": {"hydrogen_is": "H on metal", "hydrogen": [{"nearest_O_Å": 2.551, "its_metals": "In at 1.87 Å (5 O), In at 1.98 Å (5 O)", "Bader_charge_e": -0.44}]}, "search": "22 relaxations at neighbouring places, 10 NEBs and 15 saddles", "ionising": "It can give electrons to the conduction band, as it becomes a hydroxyl. In r²SCAN the lowest such way found has its top 0.57 eV over the start. That is only an upper bound, and has no rate, since the band lies well over its true edge at this k-point.", "hops": [{"hop": "H moves among the metals", "saddles_on_the_way": 1, "H_moves_Å": [2.29], "film's_change": {"furthest_move": "O by 1.37 Å", "move_over_0.5_Å": "3 O", "bonds_broken": "2 In–O", "bonds_made": "2 In–O"}, "saddle": {"its_unstable_mode_moves_most": "H", "hydrogen": [{"nearest_O_Å": 2.396, "its_metals": "In at 2.10 Å (5 O), In at 2.11 Å (6 O)", "Bader_charge_e": -0.44}], "atoms_within_3.5_Å_of_the_moving_H_xyz": "H 0.00 0.00 0.00; In -0.60 1.10 -1.69; In 2.05 0.17 0.48; O 1.61 0.76 -1.61; O 0.89 1.34 1.93; O -0.51 -2.10 -1.36; O -1.06 2.42 0.00; O -2.52 -0.50 0.84; In -1.76 1.36 1.66; O 2.02 -2.03 0.66; O -2.60 0.44 -1.63; In 0.25 -3.07 0.36; In -2.52 -1.64 -1.01; In 0.87 -1.43 -2.80", "imaginary_wavenumber_cm⁻¹": 73}, "end": {"hydrogen_is": "H on metal", "hydrogen": [{"nearest_O_Å": 2.354, "its_metals": "In at 1.84 Å (4 O), In at 2.11 Å (6 O)", "Bader_charge_e": -0.42}]}, "end_over_the_start_eV": {"r²SCAN": 0.3, "HSE06": 0.33, "DD-PBE0": 0.33, "HISS": 0.39, "HSE06, relaxed": 0.33}, "barrier_eV": {"r²SCAN": 0.47, "HSE06": 0.43, "DD-PBE0": 0.44, "HISS": 0.47, "HSE06, relaxed": 0.44}, "barrier's_range_across_methods": {"eV": 0.04, "percent_of_their_mean": 8}, "repeats": [{"method": "Exact exchange with RPA correlation in our DFT code, on r²SCAN's orbitals, with a screening cutoff of 200 eV and at the same k-point and structures. The program warns of so coarse a mesh, but in one InGaZnO₄ cell a 2×2×2 one moved a level and two barriers by under 0.01 eV (about 1% of a barrier).", "barrier_eV": 0.45}], "zero-point_change_eV": -0.04, "rates": {"100 °C": {"prefactor_THz": 18.0, "log10_of_the_rate_per_second": {"HSE06": 7.4, "DD-PBE0": 7.3, "HISS": 6.9, "HSE06, relaxed": 7.2}, "range_in_decades": 0.5, "H's_rate_over_D's": 1.3}, "250 °C": {"prefactor_THz": 15.0, "log10_of_the_rate_per_second": {"HSE06": 9.0, "DD-PBE0": 9.0, "HISS": 8.6, "HSE06, relaxed": 8.9}, "range_in_decades": 0.3, "H's_rate_over_D's": 1.2}, "400 °C": {"prefactor_THz": 13.0, "log10_of_the_rate_per_second": {"HSE06": 9.9, "DD-PBE0": 9.8, "HISS": 9.6, "HSE06, relaxed": 9.8}, "range_in_decades": 0.3, "H's_rate_over_D's": 1.1}}, "notes": ["At the saddle, in r²SCAN, the highest filled level lies over the conduction edge or within 0.3 eV of it, so in a larger cell the band may take its electrons."]}, {"hop": "H moves among the metals", "saddles_on_the_way": 1, "H_moves_Å": [1.83], "film's_change": {"furthest_move": "O by 1.21 Å", "move_over_0.5_Å": "3 O and 1 In", "bonds_broken": "4 In–O", "bonds_made": "1 In–O"}, "saddle": {"its_unstable_mode_moves_most": "H", "hydrogen": [{"nearest_O_Å": 2.378, "its_metals": "In at 2.11 Å (6 O), In at 2.26 Å (5 O)", "Bader_charge_e": -0.46}], "atoms_within_3.5_Å_of_the_moving_H_xyz": "H 0.00 0.00 0.00; In 2.10 0.20 0.00; In -1.61 1.26 0.98; O 1.14 1.50 1.45; O -2.55 -0.55 0.24; O -0.40 -1.87 -1.83; O 1.53 0.83 -2.03; In -0.57 1.19 -2.34; O -0.95 2.45 -0.60; O 2.14 -2.00 0.11; In 0.34 -2.99 -0.18; O 0.81 -1.13 2.94; In -2.46 -1.63 -1.60; O -2.52 0.49 -2.19; O -1.92 0.22 2.82; In 0.74 3.35 0.58", "imaginary_wavenumber_cm⁻¹": 150}, "end": {"hydrogen_is": "H on metal", "hydrogen": [{"nearest_O_Å": 2.457, "its_metals": "In at 1.79 Å (4 O)", "Bader_charge_e": -0.39}]}, "end_over_the_start_eV": {"r²SCAN": 0.31, "HSE06": 0.06, "DD-PBE0": 0.07, "HISS": -0.16, "HSE06, relaxed": 0.04}, "barrier_eV": {"r²SCAN": 0.5, "HSE06": 0.42, "DD-PBE0": 0.43, "HISS": 0.4, "HSE06, relaxed": 0.43}, "barrier's_range_across_methods": {"eV": 0.1, "percent_of_their_mean": 23}, "zero-point_change_eV": -0.04, "rates": {"100 °C": {"prefactor_THz": 26.0, "log10_of_the_rate_per_second": {"HSE06": 7.7, "DD-PBE0": 7.6, "HISS": 7.9, "HSE06, relaxed": 7.7}, "range_in_decades": 0.3, "H's_rate_over_D's": 1.5}, "250 °C": {"prefactor_THz": 21.0, "log10_of_the_rate_per_second": {"HSE06": 9.3, "DD-PBE0": 9.2, "HISS": 9.4, "HSE06, relaxed": 9.2}, "range_in_decades": 0.2, "H's_rate_over_D's": 1.3}, "400 °C": {"prefactor_THz": 19.0, "log10_of_the_rate_per_second": {"HSE06": 10.1, "DD-PBE0": 10.1, "HISS": 10.2, "HSE06, relaxed": 10.1}, "range_in_decades": 0.2, "H's_rate_over_D's": 1.2}}, "notes": ["At the saddle, in r²SCAN, the highest filled level lies over the conduction edge or within 0.3 eV of it, so in a larger cell the band may take its electrons."]}]}], "note_on_the_runs": "A run of rough relaxations has up to four, with the time of all and the steps of the longest.", "run_times": ["rough r²SCAN relaxations of a search, in our DFT code, 16 runs (154 atoms): 230 to 1,049 s each on 4 vCPUs (AMD EPYC, Intel Xeon).", "rough r²SCAN bands, with their saddles and descents, in our DFT code, 36 runs (154 atoms): 269 to 10,213 s each on 4 vCPUs (AMD EPYC, Intel Xeon).", "r²SCAN saddle search and single point, in our DFT code, 6 runs (154 atoms): 362 to 1,746 s each on 8 vCPUs (Intel Xeon).", "single points in HSE06, DD-PBE0, HISS, with the search for lower states, in our DFT code, 10 runs (154 atoms): 35 to 115 s each on one H100.", "HSE06 saddle search and single point, in our DFT code, 5 runs (154 atoms): 27 to 39 s each on one H100.", "r²SCAN relaxation and single point, in our DFT code, 5 runs (154 atoms): 194 to 599 s each on 8 vCPUs (AMD EPYC, Intel Xeon).", "HSE06 relaxation and single point, in our DFT code, 5 runs (154 atoms): 21 to 35 s each on one H100.", "the whole cell's rough r²SCAN force constants, by finite differences, in our DFT code, 8 runs (154 atoms): 132 to 175 s each on one H100.", "single point with r²SCAN, then the RPA, in our DFT code, 4 runs (154 atoms): 77 to 89 s each on one H100.", "single points in r²SCAN, HSE06, DD-PBE0, HISS, with the search for lower states, in our DFT code, 2 runs (154 atoms): 37 to 38 s each on one H100."]}